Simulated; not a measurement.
{"formula": "YPd4ZnAl2", "space_group": "R-3m", "property": "relaxed structure and formation energy", "method": {"name": "r²SCAN", "program": "dft", "known_error": "On alloys and other crystals with few anions or none in our tests, it missed measured formation enthalpies by 0.05 eV per atom and volumes by 1.5% on average. Its competing phases and elements may have used any of our builds. Put on one zero, their energies agreed within 0.13 meV per atom in nine of ten, but about one magnetic run in fifty ended in another state."}, "notes": ["A learned potential took the relaxation's first steps, and DFT finished it. No distortion of lower symmetry was looked for, except any that an order of spins or orbitals brings, so the crystal may be unstable against one.", "The hull is built from a list of measured and predicted phases of these elements, in the same method. Most of those were relaxed by a learned potential and then loosely by DFT, which in a few left the potential's cell as it was.", "In our tests the cohesive energies of 22 transition metals missed by 0.4 eV per atom on average, and a compound carries its elements' errors in proportion.", "The states at the Fermi level are averaged over about 0.1 eV.", "A label such as Pd1 counts that element's sites, in the structure's order.", "Our list of phases has no other structure of this formula, so none was compared."], "structure": {"cell": {"a": 4.264, "c": 25.373}, "sites": [["Y", "3a", 0, 0, 0], ["Pd", "6c", 0, 0, 0.1319], ["Pd", "6c", 0, 0, 0.4018], ["Zn", "3b", 0, 0, 0.5], ["Al", "6c", 0, 0, 0.2394]], "relaxed_in": "r²SCAN", "before_relaxation": {"source": "a calculated one from the Alexandria database", "space_group": "R-3m", "cell": {"a": 4.31, "c": 25.3}, "sites": [["Y", "3a", 0, 0, 0], ["Pd", "6c", 0, 0, 0.131], ["Pd", "6c", 0, 0, 0.4001], ["Zn", "3b", 0, 0, 0.5], ["Al", "6c", 0, 0, 0.2403]]}}, "values": {"formation_energy_eV_per_atom": -0.813, "energy_above_hull_meV_per_atom": 68, "cohesive_energy_eV_per_atom": 4.46, "band_gap_eV": 0.0, "states_at_fermi_level_per_eV_per_atom": 0.41, "unenhanced_sommerfeld_coefficient_mJ_per_K2_per_mol_of_atoms": 0.96, "density_g_per_cm3": 7.9, "volume_Å3_per_atom": 16.65, "magnetic_order": "none", "dimensions_of_bonding": 3, "is_polar": false, "nearest_neighbours_Å": {"Pd–Zn": 2.49, "Pd–Al": 2.55, "Y–Pd": 3.01}, "neighbours": {"Y": "8 Pd (6 at 3.01 and 2 at 3.35 Å) and 6 Al at 3.43 Å", "Pd1": "3 Zn at 2.61 Å, 4 Al (3 at 2.64 and 1 at 2.73 Å), 6 Pd (3 at 2.94 and 3 at 3.03 Å) and 1 Y at 3.35 Å", "Pd2": "1 Zn at 2.49 Å, 3 Al at 2.55 Å, 3 Pd at 2.94 Å and 3 Y at 3.01 Å", "Zn": "8 Pd (2 at 2.49 and 6 at 2.61 Å) [cube]", "Al": "7 Pd (3 at 2.55, 3 at 2.64 and 1 at 2.73 Å), 3 Zn at 3.08 Å and 3 Y at 3.43 Å"}, "lowest_mixture_of_other_formulas": [{"formula": "YPd5Al2", "space_group": "I4/mmm", "share_of_atoms": 0.333, "formation_energy_eV_per_atom": -0.957, "structure_is_from": "the Materials Project"}, {"formula": "YPd3Al2", "space_group": "P6_3/mmc", "share_of_atoms": 0.25, "formation_energy_eV_per_atom": -0.964, "structure_is_from": "OQMD"}, {"formula": "YPd2Zn3", "space_group": "P6/mmm", "share_of_atoms": 0.25, "formation_energy_eV_per_atom": -0.668, "structure_is_by_analogy": true}, {"formula": "PdAl", "space_group": "P2_13", "share_of_atoms": 0.167, "formation_energy_eV_per_atom": -0.926, "structure_is_from": "the Materials Project"}], "energy_above_that_mixture_meV_per_atom": 68}, "notes_on_the_results": {"notes": ["The formation energy is relative to hcp Y (ferromagnetic in r²SCAN, unlike the real metal; the moments lower that metal by about 40 meV per Y atom), fcc Pd (ferromagnetic in r²SCAN, unlike the real metal; the moments lower that metal by about 10 meV per Pd atom), hcp Zn and fcc Al.", "No lower state came from starting with parallel spins."]}, "run_times": {"relaxation_and_ground_state": ["The learned potential PET-MAD, first guess at the structure, which DFT may not use (8 atoms): 13 s on 4 vCPUs (AMD EPYC).", "r²SCAN single point, 5 runs (8 atoms): from 7 s (256 k-points, light settings) to 15 s (722 k-points) on 4 vCPUs (AMD EPYC), summing to 58 s.", "r²SCAN relaxation (8 atoms, 338 k-points, 7 steps): 10 s on 16 vCPUs (AMD EPYC).", "r²SCAN single point with band energies (8 atoms, 392 k-points, bands at 180 k-points): 9 s on 16 vCPUs (AMD EPYC).", "Together these used 9.8 vCPU-minutes."]}}